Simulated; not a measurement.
{"formula": "Pd2Cu13", "space_group": "P-1", "property": "orbital make-up of the electronic states", "method": {"name": "r²SCAN, with Löwdin's projections of the states", "program": "our DFT code", "known_error": "In our tests on 61 crystals, our DFT code and VASP agreed within 0.05 eV on a centre and 1 point on a share nine times in ten, but another choice of orbitals often changes a share by 10 to 60% of itself, and typically moves a centre by 0.1 eV, or by 0.3 for an early metal's d and 0.7 for a metal's p."}, "notes": ["Our DFT code projects the states on free atoms' orbitals, made orthogonal by Löwdin's method, and our own script averages over energy, so counts and shares are approximate.", "A shell's centre is the mean energy of the middle 80% of its filled states, over all its element's atoms, and its marks are the means around their 10% and 90% points. Its count includes its share of the bonds, so a formally empty shell has one too.", "Energies are from the Fermi level, and states are counted down to −12 eV. A shell may have gaps between its marks, so its centre is a mean and needn't be a level. Weight in a distant band can pull a mark far out, and the centre too.", "Densities of states are of both spins, and are converged to about 5%, except beside narrow peaks and in dips. Those at the Fermi level are averaged over about 0.1 eV, so beside a steep edge they take in its tail."], "caution": "Some of these results are doubtful; see the notes after them.", "values": {"filled_shells": {"Pd 4d": {"electrons_per_atom": 9.5, "centre_eV": -3.17, "lower_mark_eV": -5.2, "upper_mark_eV": -1.2}, "Cu 3d": {"electrons_per_atom": 9.8, "centre_eV": -2.87, "lower_mark_eV": -4.5, "upper_mark_eV": -1.6}}, "states_at_the_fermi_level_per_eV_per_atom": 0.32, "mean_states_per_eV_per_atom_in_ranges_from_the_fermi_level": {"−1.5 to 0 eV": 0.71, "−0.3 to 0 eV": 0.31, "0 to 0.3 eV": 0.31, "0 to 1.5 eV": 0.27}, "shares_at_the_fermi_level_percent": {"Cu 3d": 30, "Pd 4d": 12, "the rest": 58}, "states_at_the_fermi_level_per_eV_per_atom_of_its_element": {"Pd 4d": 0.29, "Cu 3d": 0.11}}, "structure": {"cell": {"a": 5.704, "b": 5.77, "c": 6.292, "alpha": 68.3, "beta": 68.92, "gamma": 84.28}, "sites": [["Pd", "2i", 0.1392, 0.4666, 0.7917], ["Cu", "1a", 0, 0, 0], ["Cu", "2i", 0.0689, 0.7422, 0.3967], ["Cu", "2i", 0.2025, 0.1944, 0.2023], ["Cu", "2i", 0.2687, 0.9395, 0.5997], ["Cu", "2i", 0.3398, 0.6715, 0.0002], ["Cu", "2i", 0.3956, 0.3962, 0.3947], ["Cu", "2i", 0.4722, 0.1298, 0.7972]], "relaxed_in": "r²SCAN", "starting_structure": "a calculated one from the Alexandria database"}, "ground_state": {"method": "r²SCAN", "program": "our DFT code", "energy_above_hull_meV_per_atom": 13, "magnetic_order": "none"}, "notes_on_the_results": {"notes": ["Within 1.5 eV of the Fermi level the density of states, per eV and atom and averaged over about 0.1 eV, is highest (2.34) at the lower end of that range. Within 1.5 eV of the Fermi level it is lowest (0.26) at +1.45 eV.", "The rest of the states lies in shells that aren't named, such as most elements' outer s, or in no orbital, as between the atoms. At the Fermi level it is so large that the named shells are a poor description. Most metals' empty p shells aren't projected on, so their neighbours' counts and shares take in part of that weight."]}, "run_times": {"this_property": ["Our DFT code, r²SCAN single point with density of states (15 atoms, 7×7×7 k-mesh, 1,872-point k-mesh for the density of states): 4.8 min on 16 vCPUs (Intel Xeon)."]}}